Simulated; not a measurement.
{"formula": "YbOBr", "space_group": "P4/nmm", "property": "relaxed structure and formation energy", "method": {"name": "r²SCAN+rVV10", "program": "our DFT code", "known_error": "On layered crystals in our tests, it missed measured formation enthalpies by 0.08 eV per atom and volumes by 1.9% on average."}, "notes": ["The values with spin–orbit coupling rest on a further run, with no atom moved and the spins started along c. All the others leave it out. In our tests on six compounds, our DFT code and VASP differed by 0.01 eV per atom on average in the coupling's effect on the formation energy.", "The hull is built from a list of measured and predicted phases of these elements, in the same method. Most of those were relaxed by a learned potential and then loosely by DFT, which in a few left the potential's cell as it was.", "The formation energy is relative to fcc Yb, O₂ molecules and solid Br₂.", "r²SCAN binds trivalent Yb too weakly, by about 0.6 eV for each Yb atom beyond its usual error, and divalent YbCl₂ by 0.4, in our tests against measurement. It also puts Yb's filled 4f levels too high, which narrows the gap of a compound of divalent Yb or closes it.", "Its two gaps alone don't show whether spin–orbit coupling has inverted the bands.", "Beside the open 4f shell of trivalent Ce, Eu or Yb, the gap in r²SCAN+rVV10 usually opens at the 4f levels, and was 4 to 8 times too narrow in our tests on five oxides.", "r²SCAN+rVV10 can choose the wrong magnetic order, or give one to a crystal that really has none."], "caution": "Some of these results are doubtful; see the notes after them.", "structure": {"origin_choice": 2, "cell": {"a": 3.746, "c": 8.318}, "sites": [["Yb", "2c", 0.25, 0.25, 0.1362], ["O", "2a", 0.75, 0.25, 0], ["Br", "2c", 0.25, 0.25, 0.6687]], "relaxed_in": "r²SCAN+rVV10", "before_relaxation": {"source": "a measured one from the Crystallography Open Database", "space_group": "P4/nmm", "origin_choice": 2, "cell": {"a": 3.785, "c": 8.309}, "sites": [["Yb", "2c", 0.25, 0.25, 0.133], ["O", "2a", 0.75, 0.25, 0], ["Br", "2c", 0.25, 0.25, 0.67]]}}, "values": {"formation_energy_eV_per_atom": -2.884, "energy_above_hull_meV_per_atom": 5, "cohesive_energy_eV_per_atom": 5.07, "band_gap_eV": 0.28, "gap_is_direct": true, "least_direct_gap_eV": 0.28, "density_g_per_cm3": 7.65, "volume_Å3_per_atom": 19.46, "magnetic_order": "ferromagnetic", "kind_of_order_is_decided_in_this_method": false, "net_moment_μB_per_formula_unit": 1.0, "formation_energy_with_spin_orbit_eV_per_atom": -2.919, "band_gap_with_spin_orbit_eV": 0.19, "dimensions_of_bonding": 2, "is_polar": false, "nearest_neighbours_Å": {"Yb–O": 2.19, "Yb–Br": 3.11}, "neighbours": {"Yb": "4 O at 2.19 Å and 4 Br at 3.11 Å [YbO₄Br₄ square antiprism; 1 more Br at 3.89 Å]", "O": "4 Yb at 2.19 Å", "Br": "4 Yb at 3.11 Å"}, "shortest_distances_of_other_pairs_Å": {"Yb–Yb": 3.49}, "lowest_mixture_of_other_formulas": [{"formula": "Yb3O4Br", "space_group": "Cmcm", "share_of_atoms": 0.667, "formation_energy_eV_per_atom": -3.277, "structure_is_by_analogy": true}, {"formula": "YbBr3", "space_group": "R-3", "share_of_atoms": 0.333, "formation_energy_eV_per_atom": -1.869, "structure_is_by_analogy": true}], "energy_above_that_mixture_meV_per_atom": -77}, "measured": ["Measured at an unlisted temperature: a = 3.785 Å and c = 8.309 Å (Bärnighausen et al., Zeitschrift für anorganische und allgemeine Chemie 338, 250, 1965; COD 1542172). The relaxed volume is 1.9% smaller. In the measured cell, the relaxed fractional coordinates put every atom within 0.03 Å of its measured place.", "Measured: density 7.504 g/cm³.", "Measured: volume 19.84 Å³/atom (diffraction)."], "notes_on_the_results": {"notes": ["DFT reaches this structure both by itself and after a learned potential has taken the relaxation's first steps. No distortion of lower symmetry was looked for, except any that an order of spins or orbitals brings, so the crystal may be unstable against one.", "Through its 4 O and 4 Br, Yb shares faces with 4 Yb, edges with 4 Yb, and corners with 4 Yb.", "The strongest bonds, judged by their lengths, form layers, and the shortest contact between those is Br–Br at 3.86 Å.", "The crystal lies 5 meV per atom above another structure of this formula, one built by analogy with a form of YbOCl, in space group R-3m. That structure has a formation energy of −2.889 eV per atom and 19.7 Å³ per atom, and is listed with 6 atoms in its primitive cell. On its own mesh of k-points, that structure's gap is 0.4 eV in r²SCAN+rVV10 (a full calculation may find another magnetic order, and a gap that differs by about 1 eV).", "The magnetic order is undecided, since the lowest states are too close to rank with confidence.", "The band gap is direct, at Γ. Both edges of the gap belong to the minority spin. The conduction bands are as low at Z, to within 0.01 eV."]}, "run_times": {"relaxation_and_ground_state": ["Our DFT code, r²SCAN+rVV10 single point, 11 runs: from 10 s (6 atoms, 192 k-points, light settings) to 67 s (12 atoms, 98 k-points, spin-polarised, light settings) on 4 vCPUs (AMD EPYC), summing to 6.4 min.", "Our DFT code, r²SCAN+rVV10 single point, 2 runs (spin-polarised, light settings): 17 s (12 atoms, 96 k-points) and 34 s (24 atoms, 48 k-points) on 16 vCPUs.", "Our DFT code, r²SCAN+rVV10 relaxation, 5 runs (spin-polarised): from 18 s (6 atoms, 294 k-points, 2 steps) to 2.8 min (24 atoms, 128 k-points, 3 steps) on 16 vCPUs (AMD EPYC), summing to 5.6 min.", "Our DFT code, r²SCAN+rVV10 relaxation (6 atoms, 72 k-points, spin-polarised, 4 steps): 47 s on 4 vCPUs (AMD EPYC).", "Our DFT code, r²SCAN+rVV10 single point with band energies (6 atoms, 512 k-points, bands at 121 k-points, spin-polarised): 24 s on 16 vCPUs (AMD EPYC).", "Our DFT code, r²SCAN+rVV10 single point with band energies, 2 runs (6 atoms, spin-polarised): 23 s (100 k-points, bands at 13 k-points) and 55 s (512 k-points, bands at 6 k-points) on 4 vCPUs (AMD EPYC).", "Our DFT code, r²SCAN+rVV10+SOC single point with band energies (6 atoms, 100 k-points, bands at 13 k-points): 89 s on 4 vCPUs (AMD EPYC).", "Our DFT code, r²SCAN+rVV10+SOC single point with band energies (6 atoms, 100 k-points, with a search for the band edges over many further k-points): 81 s on 16 vCPUs (AMD EPYC).", "Together these used 2.8 vCPU-hours."]}}